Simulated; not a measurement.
{"formula": "Ag2Cr2O7", "space_group": "P-1", "property": "infrared spectrum", "method": {"name": "r²SCAN, from the harmonic vibrations at Γ and the Born charges", "program": "dft", "known_error": "In our tests of r²SCAN on 200 measured infrared and Raman lines of 41 crystals, half of the frequencies were within 1.6% and nine in ten within 7%, soft ones worst, but no intensity was compared with a measurement."}, "notes": ["By symmetry, the optical modes are 33Ag, seen in Raman spectra alone; and 30Au, seen in infrared spectra alone.", "Only a few kinds of bond are examined in naming a mode's motion, so it may also stretch others.", "The lines are at their harmonic, transverse frequencies. Stability away from Γ wasn't calculated. Intensities are areas, averaged over directions and for a mole of the formula as it's written. A relative one has the largest as 100, and is null where symmetry forbids the line. Only the main shares of the kinetic energy are given.", "The remaining notes are on the crystal's structure and ground state.", "The gap in r²SCAN is typically 20 to 30% too narrow, by our tests."], "values": {"infrared_active_lines": 30, "strongest_line_cm-1": 735, "its_intensity_km_per_mol": 1639, "total_intensity_km_per_mol": 5640, "highest_polar_longitudinal_frequency_cm-1": 998, "lines": [{"frequency_cm-1": 46, "symmetry": "Au", "relative_intensity": 0, "raman_active": false, "kinetic_energy": "Ag 92%"}, {"frequency_cm-1": 48, "symmetry": "Ag", "relative_intensity": null, "raman_active": true, "kinetic_energy": "Ag 93%"}, {"frequency_cm-1": 53, "symmetry": "Ag", "relative_intensity": null, "raman_active": true, "kinetic_energy": "Ag 89%"}, {"frequency_cm-1": 55, "symmetry": "Au", "relative_intensity": 2, "raman_active": false, "kinetic_energy": "Ag 70%, O 17%"}, {"frequency_cm-1": 58, "symmetry": "Ag", "relative_intensity": null, "raman_active": true, "kinetic_energy": "Ag 73%, O 15%"}, {"frequency_cm-1": 66, "symmetry": "Ag", "relative_intensity": null, "raman_active": true, "kinetic_energy": "Ag 86%"}, {"frequency_cm-1": 76, "symmetry": "Au", "relative_intensity": 3, "raman_active": false, "kinetic_energy": "O 52%, Ag 28%, Cr 20%"}, {"frequency_cm-1": 78, "symmetry": "Au", "relative_intensity": 0, "raman_active": false, "kinetic_energy": "Ag 69%, O 18%"}, {"frequency_cm-1": 79, "symmetry": "Ag", "relative_intensity": null, "raman_active": true, "kinetic_energy": "Ag 69%, O 16%"}, {"frequency_cm-1": 85, "symmetry": "Ag", "relative_intensity": null, "raman_active": true, "kinetic_energy": "O 43%, Ag 29%, Cr 28%"}, {"frequency_cm-1": 89, "symmetry": "Au", "relative_intensity": 0, "raman_active": false, "kinetic_energy": "Ag 63%, O 23%"}, {"frequency_cm-1": 94, "symmetry": "Ag", "relative_intensity": null, "raman_active": true, "kinetic_energy": "Ag 74%, O 17%"}, {"frequency_cm-1": 110, "symmetry": "Ag", "relative_intensity": null, "raman_active": true, "kinetic_energy": "O 60%, Cr 35%", "motion": "shifts Cr₂O₇ groups"}, {"frequency_cm-1": 110, "symmetry": "Au", "relative_intensity": 2, "raman_active": false, "kinetic_energy": "O 69%, Ag 18%", "motion": "bends Cr₂O₇ groups"}, {"frequency_cm-1": 113, "symmetry": "Ag", "relative_intensity": null, "raman_active": true, "kinetic_energy": "O 60%, Cr 26%"}, {"frequency_cm-1": 117, "symmetry": "Ag", "relative_intensity": null, "raman_active": true, "kinetic_energy": "O 63%, Cr 34%"}, {"frequency_cm-1": 123, "symmetry": "Au", "relative_intensity": 1, "raman_active": false, "kinetic_energy": "O 46%, Ag 34%, Cr 19%"}, {"frequency_cm-1": 133, "symmetry": "Au", "relative_intensity": 0, "raman_active": false, "kinetic_energy": "O 48%, Ag 30%, Cr 22%"}, {"frequency_cm-1": 150, "symmetry": "Ag", "relative_intensity": null, "raman_active": true, "kinetic_energy": "O 76%", "motion": "stretches Ag–O"}, {"frequency_cm-1": 153, "symmetry": "Au", "relative_intensity": 0, "raman_active": false, "kinetic_energy": "O 56%, Cr 29%, Ag 15%", "motion": "stretches Ag–O"}, {"frequency_cm-1": 162, "symmetry": "Ag", "relative_intensity": null, "raman_active": true, "kinetic_energy": "O 72%, Cr 25%"}, {"frequency_cm-1": 164, "symmetry": "Ag", "relative_intensity": null, "raman_active": true, "kinetic_energy": "O 58%, Cr 23%, Ag 19%"}, {"frequency_cm-1": 167, "symmetry": "Au", "relative_intensity": 0, "raman_active": false, "kinetic_energy": "O 89%", "motion": "turns Cr₂O₇ groups"}, {"frequency_cm-1": 193, "symmetry": "Au", "relative_intensity": 0, "raman_active": false, "kinetic_energy": "O 68%, Cr 20%", "motion": "bends Cr₂O₇ groups"}, {"frequency_cm-1": 195, "symmetry": "Au", "relative_intensity": 0, "raman_active": false, "kinetic_energy": "O 87%", "motion": "bends Cr₂O₇ groups"}, {"frequency_cm-1": 198, "symmetry": "Ag", "relative_intensity": null, "raman_active": true, "kinetic_energy": "O 64%, Cr 21%", "motion": "stretches Ag–O"}, {"frequency_cm-1": 214, "symmetry": "Ag", "relative_intensity": null, "raman_active": true, "kinetic_energy": "O 69%, Cr 19%", "motion": "bends Cr₂O₇ groups"}, {"frequency_cm-1": 235, "symmetry": "Au", "relative_intensity": 0, "raman_active": false, "kinetic_energy": "O 83%, Cr 15%", "motion": "bends Cr₂O₇ groups"}, {"frequency_cm-1": 240, "symmetry": "Ag", "relative_intensity": null, "raman_active": true, "kinetic_energy": "O 90%", "motion": "bends Cr₂O₇ groups"}, {"frequency_cm-1": 248, "symmetry": "Au", "relative_intensity": 0, "raman_active": false, "kinetic_energy": "O 84%", "motion": "bends Cr₂O₇ groups"}, {"frequency_cm-1": 259, "symmetry": "Ag", "relative_intensity": null, "raman_active": true, "kinetic_energy": "O 89%", "motion": "bends Cr₂O₇ groups"}, {"frequency_cm-1": 265, "symmetry": "Ag", "relative_intensity": null, "raman_active": true, "kinetic_energy": "O 80%, Cr 20%", "motion": "bends Cr₂O₇ groups"}, {"frequency_cm-1": 271, "symmetry": "Au", "relative_intensity": 0, "raman_active": false, "kinetic_energy": "O 83%", "motion": "bends Cr₂O₇ groups"}, {"frequency_cm-1": 337, "symmetry": "Au", "relative_intensity": 3, "raman_active": false, "kinetic_energy": "O 88%", "motion": "bends Cr₂O₇ groups"}, {"frequency_cm-1": 346, "symmetry": "Ag", "relative_intensity": null, "raman_active": true, "kinetic_energy": "O 92%", "motion": "bends Cr₂O₇ groups"}, {"frequency_cm-1": 350, "symmetry": "Au", "relative_intensity": 1, "raman_active": false, "kinetic_energy": "O 83%, Cr 17%", "motion": "bends Cr₂O₇ groups"}, {"frequency_cm-1": 353, "symmetry": "Ag", "relative_intensity": null, "raman_active": true, "kinetic_energy": "O 86%", "motion": "bends Cr₂O₇ groups"}, {"frequency_cm-1": 356, "symmetry": "Au", "relative_intensity": 0, "raman_active": false, "kinetic_energy": "O 84%, Cr 15%", "motion": "bends Cr₂O₇ groups"}, {"frequency_cm-1": 364, "symmetry": "Ag", "relative_intensity": null, "raman_active": true, "kinetic_energy": "O 94%", "motion": "bends Cr₂O₇ groups"}, {"frequency_cm-1": 366, "symmetry": "Au", "relative_intensity": 5, "raman_active": false, "kinetic_energy": "O 83%, Cr 17%", "motion": "bends Cr₂O₇ groups"}, {"frequency_cm-1": 371, "symmetry": "Ag", "relative_intensity": null, "raman_active": true, "kinetic_energy": "O 87%", "motion": "bends Cr₂O₇ groups"}, {"frequency_cm-1": 380, "symmetry": "Ag", "relative_intensity": null, "raman_active": true, "kinetic_energy": "O 90%", "motion": "bends Cr₂O₇ groups"}, {"frequency_cm-1": 383, "symmetry": "Au", "relative_intensity": 0, "raman_active": false, "kinetic_energy": "O 92%", "motion": "bends Cr₂O₇ groups"}, {"frequency_cm-1": 384, "symmetry": "Au", "relative_intensity": 0, "raman_active": false, "kinetic_energy": "O 88%", "motion": "bends Cr₂O₇ groups"}, {"frequency_cm-1": 392, "symmetry": "Au", "relative_intensity": 1, "raman_active": false, "kinetic_energy": "O 84%, Cr 16%", "motion": "bends Cr₂O₇ groups"}, {"frequency_cm-1": 393, "symmetry": "Ag", "relative_intensity": null, "raman_active": true, "kinetic_energy": "O 82%, Cr 18%", "motion": "bends Cr₂O₇ groups"}, {"frequency_cm-1": 400, "symmetry": "Ag", "relative_intensity": null, "raman_active": true, "kinetic_energy": "O 83%, Cr 16%", "motion": "bends Cr₂O₇ groups"}, {"frequency_cm-1": 583, "symmetry": "Au", "relative_intensity": 4, "raman_active": false, "kinetic_energy": "O 66%, Cr 34%", "motion": "stretches Cr–O symmetrically"}, {"frequency_cm-1": 594, "symmetry": "Ag", "relative_intensity": null, "raman_active": true, "kinetic_energy": "O 64%, Cr 36%", "motion": "stretches Cr–O symmetrically"}, {"frequency_cm-1": 735, "symmetry": "Au", "relative_intensity": 100, "raman_active": false, "kinetic_energy": "O 81%, Cr 19%", "motion": "stretches Cr–O antisymmetrically"}, {"frequency_cm-1": 744, "symmetry": "Ag", "relative_intensity": null, "raman_active": true, "kinetic_energy": "O 79%, Cr 21%", "motion": "stretches Cr–O antisymmetrically"}, {"frequency_cm-1": 872, "symmetry": "Au", "relative_intensity": 23, "raman_active": false, "kinetic_energy": "O 85%", "motion": "stretches Cr–O"}, {"frequency_cm-1": 872, "symmetry": "Ag", "relative_intensity": null, "raman_active": true, "kinetic_energy": "O 81%, Cr 19%", "motion": "stretches Cr–O"}, {"frequency_cm-1": 890, "symmetry": "Au", "relative_intensity": 30, "raman_active": false, "kinetic_energy": "O 84%, Cr 16%", "motion": "stretches Cr–O"}, {"frequency_cm-1": 891, "symmetry": "Ag", "relative_intensity": null, "raman_active": true, "kinetic_energy": "O 77%, Cr 23%", "motion": "stretches Cr–O"}, {"frequency_cm-1": 901, "symmetry": "Au", "relative_intensity": 65, "raman_active": false, "kinetic_energy": "O 73%, Cr 27%", "motion": "stretches Cr–O"}, {"frequency_cm-1": 906, "symmetry": "Ag", "relative_intensity": null, "raman_active": true, "kinetic_energy": "O 86%", "motion": "stretches Cr–O"}, {"frequency_cm-1": 918, "symmetry": "Au", "relative_intensity": 12, "raman_active": false, "kinetic_energy": "O 69%, Cr 31%", "motion": "stretches Cr–O antisymmetrically"}, {"frequency_cm-1": 927, "symmetry": "Ag", "relative_intensity": null, "raman_active": true, "kinetic_energy": "O 68%, Cr 32%", "motion": "stretches Cr–O antisymmetrically"}, {"frequency_cm-1": 948, "symmetry": "Au", "relative_intensity": 45, "raman_active": false, "kinetic_energy": "O 66%, Cr 34%", "motion": "stretches Cr–O antisymmetrically"}, {"frequency_cm-1": 956, "symmetry": "Ag", "relative_intensity": null, "raman_active": true, "kinetic_energy": "O 67%, Cr 33%", "motion": "stretches Cr–O antisymmetrically"}, {"frequency_cm-1": 972, "symmetry": "Au", "relative_intensity": 41, "raman_active": false, "kinetic_energy": "O 70%, Cr 30%", "motion": "stretches Cr–O antisymmetrically"}, {"frequency_cm-1": 979, "symmetry": "Ag", "relative_intensity": null, "raman_active": true, "kinetic_energy": "O 69%, Cr 31%", "motion": "stretches Cr–O antisymmetrically"}]}, "structure": {"cell": {"a": 6.529, "b": 6.843, "c": 7.091, "alpha": 91.83, "beta": 112.16, "gamma": 94.39}, "sites": [["Ag", "2i", 0.2327, 0.1306, 0.4544], ["Ag", "2i", 0.2549, 0.6505, 0.181], ["Cr", "2i", 0.2555, 0.1594, 0.9809], ["Cr", "2i", 0.3, 0.6559, 0.6852], ["O", "2i", 0.0463, 0.6394, 0.6637], ["O", "2i", 0.1278, 0.3508, -0.0031], ["O", "2i", 0.1666, 0.0674, 0.7485], ["O", "2i", 0.231, 0.0016, 0.1398], ["O", "2i", 0.343, 0.7955, 0.5174], ["O", "2i", 0.3882, 0.4424, 0.6659], ["O", "2i", 0.4609, 0.7566, 0.9358]], "relaxed_in": "r²SCAN", "starting_structure": "a measured one from the Crystallography Open Database"}, "ground_state": {"method": "r²SCAN", "program": "dft", "energy_above_hull_meV_per_atom": 0, "magnetic_order": "none"}, "notes_on_the_results": {"notes": ["The Born charges, as means over directions and each element's atoms, are 1.16 for Ag, 3.50 for Cr and −1.33 for O. A line's dipole needn't follow from the mean Born charges, since their principal values run from 2.77 to 4.12 for Cr and from −4.36 to −0.23 for O."]}, "run_times": {"this_property": ["r²SCAN DFPT Γ-point phonons, permittivity and Born charges with their ground state (22 atoms, 80 k-points, further k-points of its own for the field's response): 2.4 min on 16 vCPUs (AMD EPYC)."]}}